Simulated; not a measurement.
{"series": "A metal's adatom takes a ligand from the terrace and desorbs (the element that it takes: Cl; the atoms of that element that it already has: 4; its other ligands, which are O atoms: 0; the atoms of that element on the cell's terrace: 4)", "what_changes": "the metal and its face", "about": "These values are gathered from the members' own records, and the series may have further members that aren't given here. A pair of members is compared in the methods that have both. The methods disagree on it if two put it in opposite orders, each by more than any stated margin, and it's otherwise too close to tell if one is within that margin. Signs are counted likewise. A percentage is null where the mean size is within the margin. Agreement between methods doesn't show that they're right.", "quantities": [{"quantity": "the barrier to the ligand's uptake, from the lowest earlier minimum, in eV", "methods_and_checks": ["Plane-wave PAW DFT on slabs in the DFT code, with no zero-point terms. A learned potential proposed the structures, r²SCAN+rVV10 converged them, and any other method is a single point on those. This sort of step hasn't been checked against measurements. In a related check of 14 measured bonds of H, O, Cl and I atoms to metals, r²SCAN+rVV10 overbound by a mean 12% (28% in the four with a halogen), where RPBE erred by 5%. RPBE has no dispersion term, so can put a state that dispersion binds, as it does a large adsorbed molecule, far too high. The methods' agreement is therefore also counted without it. Each member's path starts from just one arrangement. So a difference of several tenths of an eV, or as much as a barrier itself, may only reflect the side from which the ligand comes, or a missed path."], "members": [{"member": "Mo on Mo(110)", "note": "No path was found. One of its adsorbed product's ligands still sits in a hollow of the terrace."}, {"member": "Nb on Nb(110)", "note": "No path was found."}, {"member": "Re on Re(0001)", "note": "Its own record lists a doubt. The barrier counts from before a move of 3.4 Å to the path's start, whose own saddle wasn't located. ", "r²SCAN+rVV10": 0.8, "rev-vdW-DF2": 0.64, "RPBE": 0.64}, {"member": "Ta on Ta(110)", "note": "No path was found."}, {"member": "W on W(110)", "note": "Its own record lists a doubt. It counts from a form of the surface 0.12 eV below the prepared one. The barrier counts from before a move of 1.1 Å to the path's start, whose own saddle wasn't located. Its path ends 0.17 eV above the lowest adsorbed product found. ", "r²SCAN+rVV10": 1.04, "rev-vdW-DF2": 1.0, "RPBE": 0.88}], "agreement": {"margin": 0.03, "all methods but RPBE": {"on_each_member's_sign": {"agree": 2, "disagree": 0}, "on_each_pair's_order": {"agree": 1, "disagree": 0}}, "all methods": {"on_each_member's_sign": {"agree": 2, "disagree": 0}, "on_each_pair's_order": {"agree": 1, "disagree": 0}}, "rev-vdW-DF2 against r²SCAN+rVV10": {"on_each_member's_sign": {"agree": 2, "disagree": 0}, "on_each_pair's_order": {"agree": 1, "disagree": 0}, "mean_difference": -0.1, "mean_absolute_difference_as_percent_of_the_mean_size": 10.9, "mean_absolute_difference_in_changes_between_members_as_percent_of_their_mean_size": 50.0}, "RPBE against r²SCAN+rVV10": {"on_each_member's_sign": {"agree": 2, "disagree": 0}, "on_each_pair's_order": {"agree": 1, "disagree": 0}, "mean_difference": -0.16, "mean_absolute_difference_as_percent_of_the_mean_size": 17.4, "mean_absolute_difference_in_changes_between_members_as_percent_of_their_mean_size": 0.0}}}, {"quantity": "the reaction energy of the ligand's uptake, to the lowest adsorbed product found, in eV", "methods_and_checks": ["Plane-wave PAW DFT on slabs in the DFT code, with no zero-point terms. A learned potential proposed the structures, r²SCAN+rVV10 converged them, and any other method is a single point on those. This sort of step hasn't been checked against measurements. In a related check of 14 measured bonds of H, O, Cl and I atoms to metals, r²SCAN+rVV10 overbound by a mean 12% (28% in the four with a halogen), where RPBE erred by 5%. RPBE has no dispersion term, so can put a state that dispersion binds, as it does a large adsorbed molecule, far too high. The methods' agreement is therefore also counted without it."], "members": [{"member": "Mo on Mo(110)", "note": "Its own record lists a doubt. One of its adsorbed product's ligands still sits in a hollow of the terrace.", "r²SCAN+rVV10": 0.9, "rev-vdW-DF2": 0.86, "RPBE": 0.73}, {"member": "Nb on Nb(110)", "note": "Its own record lists a doubt.", "r²SCAN+rVV10": 1.01, "rev-vdW-DF2": 0.84, "RPBE": 0.57}, {"member": "Re on Re(0001)", "note": "Its own record lists a doubt.", "r²SCAN+rVV10": 0.58, "rev-vdW-DF2": 0.45, "RPBE": 0.46}, {"member": "Ta on Ta(110)", "note": "Its own record lists a doubt.", "r²SCAN+rVV10": 0.94, "rev-vdW-DF2": 1.0, "RPBE": 0.99}, {"member": "W on W(110)", "note": "Its own record lists a doubt. It counts from a form of the surface 0.12 eV below the prepared one.", "r²SCAN+rVV10": 0.81, "rev-vdW-DF2": 0.77, "RPBE": 0.72}], "agreement": {"margin": 0.03, "all methods but RPBE": {"on_each_member's_sign": {"agree": 5, "disagree": 0}, "on_each_pair's_order": {"agree": 8, "disagree": 1, "too_close_to_tell": 1}}, "all methods": {"on_each_member's_sign": {"agree": 5, "disagree": 0}, "on_each_pair's_order": {"agree": 6, "disagree": 3, "too_close_to_tell": 1}}, "rev-vdW-DF2 against r²SCAN+rVV10": {"on_each_member's_sign": {"agree": 5, "disagree": 0}, "on_each_pair's_order": {"agree": 8, "disagree": 1, "too_close_to_tell": 1}, "mean_difference": -0.064, "mean_absolute_difference_as_percent_of_the_mean_size": 10.4, "mean_absolute_difference_in_changes_between_members_as_percent_of_their_mean_size": 55.6}, "RPBE against r²SCAN+rVV10": {"on_each_member's_sign": {"agree": 5, "disagree": 0}, "on_each_pair's_order": {"agree": 6, "disagree": 3, "too_close_to_tell": 1}, "mean_difference": -0.154, "mean_absolute_difference_as_percent_of_the_mean_size": 20.5, "mean_absolute_difference_in_changes_between_members_as_percent_of_their_mean_size": 107.1}}}, {"quantity": "the desorption energy of the lowest adsorbed product found, in eV", "methods_and_checks": ["Plane-wave PAW DFT on slabs in the DFT code, with no zero-point terms. A learned potential proposed the structures, r²SCAN+rVV10 converged them, and any other method is a single point on those. This sort of step hasn't been checked against measurements. In a related check of 14 measured bonds of H, O, Cl and I atoms to metals, r²SCAN+rVV10 overbound by a mean 12% (28% in the four with a halogen), where RPBE erred by 5%. RPBE has no dispersion term, so can put a state that dispersion binds, as it does a large adsorbed molecule, far too high. The methods' agreement is therefore also counted without it."], "members": [{"member": "Mo on Mo(110)", "note": "Its own record lists a doubt. One of its adsorbed product's ligands still sits in a hollow of the terrace.", "r²SCAN+rVV10": 6.98, "rev-vdW-DF2": 6.4, "RPBE": 3.97}, {"member": "Nb on Nb(110)", "note": "Its own record lists a doubt.", "r²SCAN+rVV10": 6.46, "rev-vdW-DF2": 5.66, "RPBE": 3.4}, {"member": "Re on Re(0001)", "note": "Its own record lists a doubt.", "r²SCAN+rVV10": 5.52, "rev-vdW-DF2": 5.12, "RPBE": 2.74}, {"member": "Ta on Ta(110)", "note": "Its own record lists a doubt.", "r²SCAN+rVV10": 4.99, "rev-vdW-DF2": 4.16, "RPBE": 1.84}, {"member": "W on W(110)", "note": "Its own record lists a doubt.", "r²SCAN+rVV10": 6.17, "rev-vdW-DF2": 5.69, "RPBE": 3.37}], "agreement": {"margin": 0.03, "all methods but RPBE": {"on_each_member's_sign": {"agree": 5, "disagree": 0}, "on_each_pair's_order": {"agree": 9, "disagree": 0, "too_close_to_tell": 1}}, "all methods": {"on_each_member's_sign": {"agree": 5, "disagree": 0}, "on_each_pair's_order": {"agree": 9, "disagree": 0, "too_close_to_tell": 1}}, "rev-vdW-DF2 against r²SCAN+rVV10": {"on_each_member's_sign": {"agree": 5, "disagree": 0}, "on_each_pair's_order": {"agree": 9, "disagree": 0, "too_close_to_tell": 1}, "mean_difference": -0.618, "mean_absolute_difference_as_percent_of_the_mean_size": 10.3, "mean_absolute_difference_in_changes_between_members_as_percent_of_their_mean_size": 24.0}, "RPBE against r²SCAN+rVV10": {"on_each_member's_sign": {"agree": 5, "disagree": 0}, "on_each_pair's_order": {"agree": 9, "disagree": 0, "too_close_to_tell": 1}, "mean_difference": -2.96, "mean_absolute_difference_as_percent_of_the_mean_size": 49.1, "mean_absolute_difference_in_changes_between_members_as_percent_of_their_mean_size": 20.3}}}, {"quantity": "the reaction energy, to the product in the gas, in eV", "methods_and_checks": ["Plane-wave PAW DFT on slabs in the DFT code, with no zero-point terms. A learned potential proposed the structures, r²SCAN+rVV10 converged them, and any other method is a single point on those. This sort of step hasn't been checked against measurements. In a related check of 14 measured bonds of H, O, Cl and I atoms to metals, r²SCAN+rVV10 overbound by a mean 12% (28% in the four with a halogen), where RPBE erred by 5%. RPBE has no dispersion term, so can put a state that dispersion binds, as it does a large adsorbed molecule, far too high. The methods' agreement is therefore also counted without it."], "members": [{"member": "Mo on Mo(110)", "note": "Its own record lists a doubt. One of its adsorbed product's ligands still sits in a hollow of the terrace.", "r²SCAN+rVV10": 7.88, "rev-vdW-DF2": 7.25, "RPBE": 4.7}, {"member": "Nb on Nb(110)", "note": "Its own record lists a doubt.", "r²SCAN+rVV10": 7.47, "rev-vdW-DF2": 6.5, "RPBE": 3.97}, {"member": "Re on Re(0001)", "note": "Its own record lists a doubt.", "r²SCAN+rVV10": 6.09, "rev-vdW-DF2": 5.57, "RPBE": 3.19}, {"member": "Ta on Ta(110)", "note": "Its own record lists a doubt.", "r²SCAN+rVV10": 5.93, "rev-vdW-DF2": 5.16, "RPBE": 2.83}, {"member": "W on W(110)", "note": "Its own record lists a doubt. It counts from a form of the surface 0.12 eV below the prepared one.", "r²SCAN+rVV10": 6.99, "rev-vdW-DF2": 6.45, "RPBE": 4.08}], "agreement": {"margin": 0.03, "all methods but RPBE": {"on_each_member's_sign": {"agree": 5, "disagree": 0}, "on_each_pair's_order": {"agree": 10, "disagree": 0}}, "all methods": {"on_each_member's_sign": {"agree": 5, "disagree": 0}, "on_each_pair's_order": {"agree": 9, "disagree": 1}}, "rev-vdW-DF2 against r²SCAN+rVV10": {"on_each_member's_sign": {"agree": 5, "disagree": 0}, "on_each_pair's_order": {"agree": 10, "disagree": 0}, "mean_difference": -0.686, "mean_absolute_difference_as_percent_of_the_mean_size": 10.0, "mean_absolute_difference_in_changes_between_members_as_percent_of_their_mean_size": 21.4}, "RPBE against r²SCAN+rVV10": {"on_each_member's_sign": {"agree": 5, "disagree": 0}, "on_each_pair's_order": {"agree": 9, "disagree": 1}, "mean_difference": -3.12, "mean_absolute_difference_as_percent_of_the_mean_size": 45.4, "mean_absolute_difference_in_changes_between_members_as_percent_of_their_mean_size": 27.8}}}]}